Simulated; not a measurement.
{"series": "Ions by the loss of Cl from MClI, in the gas", "what_changes": "the central atom, M", "about": "These values are gathered from the members' own records, and the series may have further members that aren't given here. A pair of members is compared in the methods that have both. The methods disagree on it if two put it in opposite orders, each by more than any stated margin, and it's otherwise too close to tell if one is within that margin. Signs are counted likewise. A percentage is null where the mean size is within the margin. Agreement between methods doesn't show that they're right.", "quantities": [{"quantity": "the threshold at 0 K of dissociative attachment, with the electron on what is lost, in eV", "methods_and_checks": ["A threshold is the least energy that an electron has to bring for the parts at rest, with no barrier or resonance calculated, and a negative one means that the step gives out energy. Single points in PySCF, in a triple-zeta basis with diffuse functions (quadruple zeta for CCSD(T)), on ωB97X-D3(BJ) structures, with a shared spin–orbit shift and, unless the value is vertical, zero-point energy. A member may never have been made. Each ion has the lowest form that any start reached. Other isomers weren't searched for, and may lie lower. Thresholds of attachment aren't checked against measurements."], "members": [{"member": "e⁻ + MgClI → MgI + Cl⁻", "ωB97M-V": 1.18, "PBE0-D3(BJ)": 1.05, "r²SCAN-D4": 1.08, "B2GP-PLYP-D3(BJ)": 1.1, "CCSD(T)": 1.19}, {"member": "e⁻ + TiClI → TiI + Cl⁻", "ωB97M-V": 1.42, "PBE0-D3(BJ)": 1.41, "r²SCAN-D4": 1.4, "B2GP-PLYP-D3(BJ)": 1.54, "CCSD(T)": 1.63}, {"member": "e⁻ + ZrClI → ZrI + Cl⁻", "note": "The doublet of ZrI lies too close to its quartet to be sure of its spin.", "ωB97M-V": 1.75, "PBE0-D3(BJ)": 1.71, "r²SCAN-D4": 1.68, "B2GP-PLYP-D3(BJ)": 1.87, "CCSD(T)": 1.9}, {"member": "e⁻ + MoClI → MoI + Cl⁻", "ωB97M-V": 0.25, "PBE0-D3(BJ)": 0.29, "r²SCAN-D4": 0.33, "B2GP-PLYP-D3(BJ)": 0.35, "CCSD(T)": 0.3}, {"member": "e⁻ + ZnClI → ZnI + Cl⁻", "ωB97M-V": 0.75, "PBE0-D3(BJ)": 0.72, "r²SCAN-D4": 0.72, "B2GP-PLYP-D3(BJ)": 0.73, "CCSD(T)": 0.87}, {"member": "e⁻ + BClI → BI + Cl⁻", "ωB97M-V": 0.09, "PBE0-D3(BJ)": 0.48, "r²SCAN-D4": 0.53, "B2GP-PLYP-D3(BJ)": 0.28, "CCSD(T)": 0.03}, {"member": "e⁻ + AlClI → AlI + Cl⁻", "ωB97M-V": -0.64, "PBE0-D3(BJ)": -0.33, "r²SCAN-D4": -0.17, "B2GP-PLYP-D3(BJ)": -0.45, "CCSD(T)": -0.49}, {"member": "e⁻ + GaClI → GaI + Cl⁻", "ωB97M-V": -1.42, "PBE0-D3(BJ)": -1.24, "r²SCAN-D4": -1.16, "B2GP-PLYP-D3(BJ)": -1.33, "CCSD(T)": -1.39}, {"member": "e⁻ + InClI → InI + Cl⁻", "ωB97M-V": -1.54, "PBE0-D3(BJ)": -1.43, "r²SCAN-D4": -1.36, "B2GP-PLYP-D3(BJ)": -1.59, "CCSD(T)": -1.57}, {"member": "e⁻ + CClI → CI + Cl⁻", "ωB97M-V": -0.13, "PBE0-D3(BJ)": -0.07, "r²SCAN-D4": -0.13, "B2GP-PLYP-D3(BJ)": -0.19, "CCSD(T)": -0.2}, {"member": "e⁻ + SiClI → SiI + Cl⁻", "ωB97M-V": 0.81, "PBE0-D3(BJ)": 0.74, "r²SCAN-D4": 0.71, "B2GP-PLYP-D3(BJ)": 0.73, "CCSD(T)": 0.71}, {"member": "e⁻ + GeClI → GeI + Cl⁻", "ωB97M-V": 0.35, "PBE0-D3(BJ)": 0.42, "r²SCAN-D4": 0.41, "B2GP-PLYP-D3(BJ)": 0.4, "CCSD(T)": 0.36}, {"member": "e⁻ + SnClI → SnI + Cl⁻", "ωB97M-V": 0.22, "PBE0-D3(BJ)": 0.29, "r²SCAN-D4": 0.29, "B2GP-PLYP-D3(BJ)": 0.29, "CCSD(T)": 0.26}], "agreement": {"margin": 0.05, "all methods": {"on_each_member's_sign": {"agree": 12, "disagree": 0, "too_close_to_tell": 1}, "on_each_pair's_order": {"agree": 71, "disagree": 4, "too_close_to_tell": 3}}, "PBE0-D3(BJ) against ωB97M-V": {"on_each_member's_sign": {"agree": 13, "disagree": 0}, "on_each_pair's_order": {"agree": 73, "disagree": 3, "too_close_to_tell": 2}, "mean_difference": 0.0731, "mean_absolute_difference_as_percent_of_the_mean_size": 14.3, "mean_absolute_difference_in_changes_between_members_as_percent_of_their_mean_size": 14.3}, "r²SCAN-D4 against ωB97M-V": {"on_each_member's_sign": {"agree": 13, "disagree": 0}, "on_each_pair's_order": {"agree": 72, "disagree": 3, "too_close_to_tell": 3}, "mean_difference": 0.0954, "mean_absolute_difference_as_percent_of_the_mean_size": 17.8, "mean_absolute_difference_in_changes_between_members_as_percent_of_their_mean_size": 18.3}, "B2GP-PLYP-D3(BJ) against ωB97M-V": {"on_each_member's_sign": {"agree": 13, "disagree": 0}, "on_each_pair's_order": {"agree": 74, "disagree": 0, "too_close_to_tell": 4}, "mean_difference": 0.0492, "mean_absolute_difference_as_percent_of_the_mean_size": 11.6, "mean_absolute_difference_in_changes_between_members_as_percent_of_their_mean_size": 9.8}, "CCSD(T) against ωB97M-V": {"on_each_member's_sign": {"agree": 12, "disagree": 0, "too_close_to_tell": 1}, "on_each_pair's_order": {"agree": 76, "disagree": 1, "too_close_to_tell": 1}, "mean_difference": 0.0392, "mean_absolute_difference_as_percent_of_the_mean_size": 9.8, "mean_absolute_difference_in_changes_between_members_as_percent_of_their_mean_size": 9.6}}}, {"quantity": "the threshold at 0 K of dissociative ionisation, in eV", "methods_and_checks": ["A threshold is the least energy that an electron has to bring for the parts at rest, with no barrier or resonance calculated, and a negative one means that the step gives out energy. Single points in PySCF, in a triple-zeta basis with diffuse functions (quadruple zeta for CCSD(T)), on ωB97X-D3(BJ) structures, with a shared spin–orbit shift and, unless the value is vertical, zero-point energy. A member may never have been made. Each ion has the lowest form that any start reached. Other isomers weren't searched for, and may lie lower. The check that follows covers only the members that are marked as within it. On 16 measured thresholds of dissociative ionisation (of halomethanes, three hydrides and three carbonyls), ωB97M-V is off by a mean of 0.25 eV (2.1%), which passes the limit of 3% that was set beforehand, as do its trends."], "members": [{"member": "e⁻ + MgClI → MgI⁺ + Cl + 2 e⁻", "ωB97M-V": 12.13, "PBE0-D3(BJ)": 12.09, "r²SCAN-D4": 12.18, "B2GP-PLYP-D3(BJ)": 12.05, "CCSD(T)": 12.13}, {"member": "e⁻ + TiClI → TiI⁺ + Cl + 2 e⁻", "ωB97M-V": 11.83, "PBE0-D3(BJ)": 11.79, "r²SCAN-D4": 11.87, "B2GP-PLYP-D3(BJ)": 11.8, "CCSD(T)": 11.91}, {"member": "e⁻ + ZrClI → ZrI⁺ + Cl + 2 e⁻", "ωB97M-V": 11.79, "PBE0-D3(BJ)": 11.73, "r²SCAN-D4": 11.8, "B2GP-PLYP-D3(BJ)": 11.73, "CCSD(T)": 11.8}, {"member": "e⁻ + MoClI → MoI⁺ + Cl + 2 e⁻", "ωB97M-V": 11.69, "PBE0-D3(BJ)": 11.64, "r²SCAN-D4": 11.74, "B2GP-PLYP-D3(BJ)": 11.61, "CCSD(T)": 11.6}, {"member": "e⁻ + ZnClI → ZnI⁺ + Cl + 2 e⁻", "ωB97M-V": 12.62, "PBE0-D3(BJ)": 12.59, "r²SCAN-D4": 12.79, "B2GP-PLYP-D3(BJ)": 12.51, "CCSD(T)": 12.64}, {"member": "e⁻ + BClI → BI⁺ + Cl + 2 e⁻", "ωB97M-V": 12.95, "PBE0-D3(BJ)": 13.05, "r²SCAN-D4": 13.01, "B2GP-PLYP-D3(BJ)": 12.83, "CCSD(T)": 12.81}, {"member": "e⁻ + AlClI → AlI⁺ + Cl + 2 e⁻", "ωB97M-V": 11.72, "PBE0-D3(BJ)": 11.82, "r²SCAN-D4": 11.91, "B2GP-PLYP-D3(BJ)": 11.69, "CCSD(T)": 11.77}, {"member": "e⁻ + GaClI → GaI⁺ + Cl + 2 e⁻", "ωB97M-V": 11.24, "PBE0-D3(BJ)": 11.3, "r²SCAN-D4": 11.46, "B2GP-PLYP-D3(BJ)": 11.2, "CCSD(T)": 11.23}, {"member": "e⁻ + InClI → InI⁺ + Cl + 2 e⁻", "ωB97M-V": 10.8, "PBE0-D3(BJ)": 10.79, "r²SCAN-D4": 10.93, "B2GP-PLYP-D3(BJ)": 10.67, "CCSD(T)": 10.72}, {"member": "e⁻ + CClI → CI⁺ + Cl + 2 e⁻", "note": "It's within the check.", "ωB97M-V": 12.01, "PBE0-D3(BJ)": 12.17, "r²SCAN-D4": 12.16, "B2GP-PLYP-D3(BJ)": 11.79, "CCSD(T)": 11.71}, {"member": "e⁻ + SiClI → SiI⁺ + Cl + 2 e⁻", "ωB97M-V": 11.48, "PBE0-D3(BJ)": 11.59, "r²SCAN-D4": 11.63, "B2GP-PLYP-D3(BJ)": 11.39, "CCSD(T)": 11.42}, {"member": "e⁻ + GeClI → GeI⁺ + Cl + 2 e⁻", "ωB97M-V": 11.14, "PBE0-D3(BJ)": 11.19, "r²SCAN-D4": 11.28, "B2GP-PLYP-D3(BJ)": 11.06, "CCSD(T)": 11.07}, {"member": "e⁻ + SnClI → SnI⁺ + Cl + 2 e⁻", "ωB97M-V": 10.84, "PBE0-D3(BJ)": 10.83, "r²SCAN-D4": 10.92, "B2GP-PLYP-D3(BJ)": 10.74, "CCSD(T)": 10.76}], "agreement": {"margin": 0.05, "all methods": {"on_each_member's_sign": {"agree": 13, "disagree": 0}, "on_each_pair's_order": {"agree": 68, "disagree": 5, "too_close_to_tell": 5}}, "PBE0-D3(BJ) against ωB97M-V": {"on_each_member's_sign": {"agree": 13, "disagree": 0}, "on_each_pair's_order": {"agree": 71, "disagree": 2, "too_close_to_tell": 5}, "mean_difference": 0.0262, "mean_absolute_difference_as_percent_of_the_mean_size": 0.5, "mean_absolute_difference_in_changes_between_members_as_percent_of_their_mean_size": 11.6}, "r²SCAN-D4 against ωB97M-V": {"on_each_member's_sign": {"agree": 13, "disagree": 0}, "on_each_pair's_order": {"agree": 72, "disagree": 1, "too_close_to_tell": 5}, "mean_difference": 0.111, "mean_absolute_difference_as_percent_of_the_mean_size": 0.9, "mean_absolute_difference_in_changes_between_members_as_percent_of_their_mean_size": 10.5}, "B2GP-PLYP-D3(BJ) against ωB97M-V": {"on_each_member's_sign": {"agree": 13, "disagree": 0}, "on_each_pair's_order": {"agree": 73, "disagree": 0, "too_close_to_tell": 5}, "mean_difference": -0.09, "mean_absolute_difference_as_percent_of_the_mean_size": 0.8, "mean_absolute_difference_in_changes_between_members_as_percent_of_their_mean_size": 7.5}, "CCSD(T) against ωB97M-V": {"on_each_member's_sign": {"agree": 13, "disagree": 0}, "on_each_pair's_order": {"agree": 71, "disagree": 3, "too_close_to_tell": 4}, "mean_difference": -0.0515, "mean_absolute_difference_as_percent_of_the_mean_size": 0.7, "mean_absolute_difference_in_changes_between_members_as_percent_of_their_mean_size": 14.4}}}, {"quantity": "the threshold at 0 K of dissociative attachment, with the electron on what remains, in eV", "methods_and_checks": ["A threshold is the least energy that an electron has to bring for the parts at rest, with no barrier or resonance calculated, and a negative one means that the step gives out energy. Single points in PySCF, in a triple-zeta basis with diffuse functions (quadruple zeta for CCSD(T)), on ωB97X-D3(BJ) structures, with a shared spin–orbit shift and, unless the value is vertical, zero-point energy. A member may never have been made. Each ion has the lowest form that any start reached. Other isomers weren't searched for, and may lie lower. Thresholds of attachment aren't checked against measurements."], "members": [{"member": "e⁻ + MgClI → MgI⁻ + Cl", "ωB97M-V": 2.95, "PBE0-D3(BJ)": 2.89, "r²SCAN-D4": 3.1, "B2GP-PLYP-D3(BJ)": 2.96, "CCSD(T)": 2.93}, {"member": "e⁻ + TiClI → TiI⁻ + Cl", "ωB97M-V": 3.69, "PBE0-D3(BJ)": 3.82, "r²SCAN-D4": 3.96, "B2GP-PLYP-D3(BJ)": 3.77, "CCSD(T)": 3.71}, {"member": "e⁻ + ZrClI → ZrI⁻ + Cl", "note": "In the reference determinant of B2GP-PLYP-D3(BJ), ZrI⁻ is a mixture of spins (⟨S²⟩ is 2.24, against 2.00 for a pure triplet), which makes B2GP-PLYP-D3(BJ) less sure.", "ωB97M-V": 4.07, "PBE0-D3(BJ)": 4.18, "r²SCAN-D4": 4.25, "B2GP-PLYP-D3(BJ)": 4.21, "CCSD(T)": 4.01}, {"member": "e⁻ + MoClI → MoI⁻ + Cl", "ωB97M-V": 2.46, "PBE0-D3(BJ)": 2.41, "r²SCAN-D4": 2.45, "B2GP-PLYP-D3(BJ)": 2.53, "CCSD(T)": 2.34}, {"member": "e⁻ + ZnClI → ZnI⁻ + Cl", "ωB97M-V": 2.0, "PBE0-D3(BJ)": 2.01, "r²SCAN-D4": 2.08, "B2GP-PLYP-D3(BJ)": 1.97, "CCSD(T)": 2.07}, {"member": "e⁻ + BClI → BI⁻ + Cl", "ωB97M-V": 3.13, "PBE0-D3(BJ)": 3.26, "r²SCAN-D4": 3.31, "B2GP-PLYP-D3(BJ)": 3.2, "CCSD(T)": 3.0}, {"member": "e⁻ + AlClI → AlI⁻ + Cl", "ωB97M-V": 2.6, "PBE0-D3(BJ)": 2.6, "r²SCAN-D4": 2.76, "B2GP-PLYP-D3(BJ)": 2.65, "CCSD(T)": 2.55}, {"member": "e⁻ + GaClI → GaI⁻ + Cl", "ωB97M-V": 1.68, "PBE0-D3(BJ)": 1.72, "r²SCAN-D4": 1.8, "B2GP-PLYP-D3(BJ)": 1.72, "CCSD(T)": 1.63}, {"member": "e⁻ + InClI → InI⁻ + Cl", "ωB97M-V": 1.37, "PBE0-D3(BJ)": 1.36, "r²SCAN-D4": 1.44, "B2GP-PLYP-D3(BJ)": 1.3, "CCSD(T)": 1.27}, {"member": "e⁻ + CClI → CI⁻ + Cl", "ωB97M-V": 1.7, "PBE0-D3(BJ)": 1.64, "r²SCAN-D4": 1.57, "B2GP-PLYP-D3(BJ)": 1.61, "CCSD(T)": 1.63}, {"member": "e⁻ + SiClI → SiI⁻ + Cl", "ωB97M-V": 2.98, "PBE0-D3(BJ)": 2.69, "r²SCAN-D4": 2.65, "B2GP-PLYP-D3(BJ)": 2.8, "CCSD(T)": 2.72}, {"member": "e⁻ + GeClI → GeI⁻ + Cl", "ωB97M-V": 2.48, "PBE0-D3(BJ)": 2.42, "r²SCAN-D4": 2.39, "B2GP-PLYP-D3(BJ)": 2.48, "CCSD(T)": 2.36}, {"member": "e⁻ + SnClI → SnI⁻ + Cl", "ωB97M-V": 2.33, "PBE0-D3(BJ)": 2.29, "r²SCAN-D4": 2.27, "B2GP-PLYP-D3(BJ)": 2.36, "CCSD(T)": 2.26}], "agreement": {"margin": 0.05, "all methods": {"on_each_member's_sign": {"agree": 13, "disagree": 0}, "on_each_pair's_order": {"agree": 74, "disagree": 1, "too_close_to_tell": 3}}, "PBE0-D3(BJ) against ωB97M-V": {"on_each_member's_sign": {"agree": 13, "disagree": 0}, "on_each_pair's_order": {"agree": 75, "disagree": 0, "too_close_to_tell": 3}, "mean_difference": -0.0115, "mean_absolute_difference_as_percent_of_the_mean_size": 3.0, "mean_absolute_difference_in_changes_between_members_as_percent_of_their_mean_size": 12.7}, "r²SCAN-D4 against ωB97M-V": {"on_each_member's_sign": {"agree": 13, "disagree": 0}, "on_each_pair's_order": {"agree": 74, "disagree": 1, "too_close_to_tell": 3}, "mean_difference": 0.0454, "mean_absolute_difference_as_percent_of_the_mean_size": 5.5, "mean_absolute_difference_in_changes_between_members_as_percent_of_their_mean_size": 20.0}, "B2GP-PLYP-D3(BJ) against ωB97M-V": {"on_each_member's_sign": {"agree": 13, "disagree": 0}, "on_each_pair's_order": {"agree": 75, "disagree": 0, "too_close_to_tell": 3}, "mean_difference": 0.00923, "mean_absolute_difference_as_percent_of_the_mean_size": 2.6, "mean_absolute_difference_in_changes_between_members_as_percent_of_their_mean_size": 10.4}, "CCSD(T) against ωB97M-V": {"on_each_member's_sign": {"agree": 13, "disagree": 0}, "on_each_pair's_order": {"agree": 75, "disagree": 0, "too_close_to_tell": 3}, "mean_difference": -0.0738, "mean_absolute_difference_as_percent_of_the_mean_size": 3.4, "mean_absolute_difference_in_changes_between_members_as_percent_of_their_mean_size": 9.5}}}]}